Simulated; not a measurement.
{"formula": "CaYIrGe2", "space_group": "C2/m", "property": "electric field gradients and quadrupole couplings", "method": {"name": "r²SCAN", "program": "dft", "known_error": "These runs use's own PAW data, which differ from the ground state's."}, "notes": ["The gradients are for atoms at rest. Vzz is the tensor's principal value of largest size. A coupling is the size of eQVzz/h, for the isotope's tabulated quadrupole moment Q (Stone, IAEA, INDC(NDS)-0833, 2021). A site's number counts its element's sites in the structure's order.", "Spin–orbit coupling is left out, which can move the gradients at and beside Ir. In our tests it moved some heavy elements' by next to nothing, and Bi's in Bi₂Se₃ by over half."], "caution": "Some of these results are doubtful; see the notes after them.", "structure": {"cell": {"a": 10.611, "b": 4.318, "c": 10.388, "beta": 117.37}, "sites": [["Ca", "4i", 0.1882, 0, 0.1089], ["Y", "4i", 0.0077, 0, 0.329], ["Ir", "4i", 0.2697, 0, 0.6526], ["Ge", "4i", 0.3471, 0, 0.4427], ["Ge", "4i", 0.4904, 0, 0.1225]], "relaxed_in": "r²SCAN", "starting_structure": "a calculated one from the Open Quantum Materials Database"}, "values": {"sites": {"Ca": {"Vzz_1e21_V_per_m2": -1.06, "asymmetry": 0.4, "isotope": "43Ca", "quadrupole_coupling_size_MHz": 1.05, "highest_NQR_line_MHz": 0.221}, "Y": {"Vzz_1e21_V_per_m2": -4.14, "asymmetry": 0.18}, "Ir": {"Vzz_1e21_V_per_m2": 20.7, "asymmetry": 0.49, "Vzz_axis": "towards a neighbouring Ge", "isotope": "191Ir", "quadrupole_coupling_size_MHz": 409, "highest_NQR_line_MHz": 212}, "Ge1": {"Vzz_1e21_V_per_m2": -11.1, "asymmetry": 0.76, "isotope": "73Ge", "quadrupole_coupling_size_MHz": 52.5, "highest_NQR_line_MHz": 8.32}, "Ge2": {"Vzz_1e21_V_per_m2": 8.52, "asymmetry": 0.29, "isotope": "73Ge", "quadrupole_coupling_size_MHz": 40.4, "highest_NQR_line_MHz": 6.68}}}, "ground_state": {"method": "r²SCAN", "program": "dft", "energy_above_hull_meV_per_atom": 18, "magnetic_order": "none"}, "notes_on_the_results": {"notes": ["By Löwdin's projections in the DFT code, Ir's d orbitals hold 8.13 electrons, and dxy + dx²−y² − (dxz + dyz)/2 − dz² is −0.08, with z along the axis of Vzz. These counts move charge from anions to cations, so they compare only between sites with like neighbours, and to about 0.03 electron. A positive imbalance makes Vzz more positive, but uneven p orbitals, which aren't counted, often outweigh it.", "The gradient at Ir is less sure than the known error says.", "At Ca, Y, Ge1 and Ge2, a coarser mesh of k-points may change the gradient by up to a quarter, or by 0.04 × 10²¹ V/m² where it is small."]}, "run_times": {"this_property": ["r²SCAN single point with electric field gradients (10 atoms, 2,304 k-points): 57 s on 16 vCPUs (Intel Xeon).", "r²SCAN single point with electric field gradients on a coarser k-mesh as a check (10 atoms, 960 k-points): 1.7 min on 4 vCPUs (Intel Xeon).", "r²SCAN single point (10 atoms, 480 k-points): 18 s on 16 vCPUs (AMD EPYC).", "Together these used 27 vCPU-minutes."]}}